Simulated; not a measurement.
{"fragment": "H2O", "formula": "H2O", "covered_by": "Me-amd*, 4 in the cell, or 2.5 a nm²", "abbreviations": {"Me-amd": "N,N'-dimethylacetamidinate, C4H9N2"}, "face": "Ir(111)", "about": "Part of a network of reactions for the thermal atomic layer deposition of Ir on itself. The slab was cut from the crystal at rev-vdW-DF2's lattice (a = 3.859 Å), and is 11.1 Å thick, with its lowest 67% of atoms held. In rev-vdW-DF2's tests of this slab with Cl, CO and an adatom, a finer k-mesh than the energies' moved an energy of adsorption by up to 0.02 eV (1.0%), a wider cell (where the site was the same) by 0.05 eV (2.3%), and more held layers by 0.06 eV (2.9%), where the percentages are of those energies' mean size.", "method": "Plane-wave PAW DFT in our DFT code. rev-vdW-DF2 made the structures and vibrations, from starts that learned potentials proposed, and r²SCAN+rVV10, optB88-vdW and RPBE are single points on those structures. optB88-vdW is close kin to rev-vdW-DF2, so their agreement shows little. RPBE has no dispersion, so it binds large fragments too weakly, to the slab and to each other. A star marks what is adsorbed. Energies are electronic, with no zero-point energy unless they say so. PET-MAD ran with D3 dispersion. The slab is Ir150, with its lowest 100 atoms held, in a cell of 1.61 nm² by 30 Å, with a dipole correction. Its k-mesh is 2×2 shifted for structures and 3×3 shifted for energies, which are extrapolated from a Gaussian smearing of 0.2 eV. Each energy had a search for lower electronic states. rev-vdW-DF2's also tested for a magnet, and the other methods have spin only where it found one. In a bond or a structure the slab's atoms are marked (s) and the layer's (l), and z is from the slab's highest atom under the layer alone. Atoms count as bonded within 1.22 times the sum of their covalent radii plus 0.1 Å, and hollows of different stacking aren't told apart. Wavenumbers are with the slab held still, so by the reduced mass the stretch of a bond to one of its atoms is too low, by up to about half where that atom is much the lighter. The layer is held still too, so the stretch of a heavy atom's bond to one of its light atoms can be several times too low. The layer's copies are spectators, and whatever the equation names is added to them. Every structure has that same count, which stay whole on the slab but are arranged anew, and its energy is taken against the layer alone, as its own search arranged it, which needn't be the lowest way. What is added can squeeze the spectators into the rest of a small cell, which can cost more than on a wide face at this coverage. Only a metal atom that is added, bare or in a complex, may bond to spectators, and not if one of its ligands is their like. Any other bond to one counts as another species, and so as another step. Whether such a layer would form, or last at a process's temperature, isn't tested here.", "the_layer_alone_in_rev-vdW-DF2": {"copies_by_their_bonds": {"N to 1 Ir (×2)": 4}}, "known_errors": ["Against 9 binding energies of H, O and small molecules on Ru, Rh and Ir, derived from measurements, the mean absolute error was 0.33 eV (29% of the mean size) in rev-vdW-DF2, 0.49 (43%) in r²SCAN+rVV10, 0.33 (29%) in optB88-vdW and 0.29 (25%) in RPBE. In rev-vdW-DF2, all of them were too strong. RPBE's error is mostly that of NH₃ and two alkanes, which it binds too weakly or not at all. In rev-vdW-DF2, 7 differences between them of over 0.2 eV (0.61 on average) were 25% off, and 100% had the right sign. So rev-vdW-DF2 missed our pass mark (0.2 eV and 25%, with differences under 50% off and 85% right in sign). Trends between faces are barely tested. No measured case had a halogen, a precursor or a large ligand, or was on Mo or a compound.", "That check is of clean faces. Among spectators only two values were checked, water's binding among O on Ru and CO's barrier to burning among O on Rh (with 0.44 of a layer, against the measured 0.5), and the mean absolute error was 0.18 eV (20% of the mean size) in rev-vdW-DF2, 0.33 (37%) in r²SCAN+rVV10, 0.18 (21%) in optB88-vdW and 0.27 (30%) in RPBE. These are too few for a pass.", "A lower arrangement may exist. A fragment that is no step's reactant has seldom had such a start.", "Of 161 random states and tops on covered faces, a search twice as long from another seed found one lower by over 0.1 eV for 29 (18%), by 1.12 eV at most, and only a higher one for 25. It found one for 1 of the 2 that had none.", "In 14 random cases with no spin in the narrower cells, VASP's r²SCAN+rVV10 gave the saddles' heights over their two ends within 0.008 eV of this program's on average (1.0% of their mean size), and 0.04 eV at worst."], "search": "The learned potential PET-MAD relaxed 69 starts, and then 32 changes to the lowest. Another learned potential relaxed the lowest again. DFT relaxed 4 of the proposed structures.", "reaction": "H2O(g) → H2O*", "its_energy_eV": {"covered": {"rev-vdW-DF2": -0.57, "r²SCAN+rVV10": -0.62, "optB88-vdW": -0.62, "RPBE": -0.38, "range": "0.24 eV, 44% of their mean size (0.05 eV without RPBE)", "signs": "agree"}, "clean": {"rev-vdW-DF2": -0.53, "r²SCAN+rVV10": -0.7, "optB88-vdW": -0.52, "RPBE": -0.08}}, "rise_from_the_clean_face_eV": {"rev-vdW-DF2": -0.04, "r²SCAN+rVV10": 0.08, "optB88-vdW": -0.1, "RPBE": -0.3, "range": "0.38 eV, 292% of their mean size (0.18 eV without RPBE)", "signs": "differ"}, "in_rev-vdW-DF2": {"bonded": "it lies clear of the slab", "bonded_on_the_clean_face": "O to 1 Ir", "bonds_to_the_slab_Å": "none, and the nearest contact is 2.76 Å", "own_bonds_Å": {"O1–H2": 0.98, "O1–H3": 0.98}, "bader_charge_e": -0.06, "bader_charges_e": {"O1": -1.13, "H2": 0.53, "H3": 0.53}, "work_function_eV": {"the_layer_alone": 3.1, "with_it": 3.29}, "wavenumbers_cm-1": "43 74 111 172 236 442 1586 3476 3575", "to_the_nearest_spectators_Å": ["H3–H(l) 2.45", "O1–H(l) 2.85", "H2–H(l) 3.38"], "structure_Å": "O1 0.00 0.00 3.18; H2 0.29 0.78 2.67; H3 -0.22 -0.61 2.45; H(l) -1.98 -2.12 3.26; H(l) -1.97 1.68 4.36; H(l) 1.64 3.85 2.26"}, "notes": ["Some of the clean face's values are from a cell of another width.", "H2O* is bound differently on the clean face (O to 1 Ir), so the two faces' values are of unlike states."], "run_times": ["a search for a fragment's layers with the learned potential PET-MAD (270 atoms): 10,262 s on 16 vCPUs (AMD EPYC).", "anneals by molecular dynamics, and relaxations with a learned potential, and not DFT (210 atoms): 48 s on one shared H100.", "relaxations with a learned potential, and not DFT, 2 runs (210 to 213 atoms): 1 to 2 s each on one shared H100.", "rev-vdW-DF2 relaxation of a slab in our DFT code, 8 runs (210 to 213 atoms): 268 to 557 s each on 16 vCPUs (AMD EPYC, Intel Xeon).", "rev-vdW-DF2 single point on a slab in our DFT code, with a search for lower electronic states, 2 runs (210 to 213 atoms): 1,086 to 1,145 s each on 32 vCPUs (Intel Xeon).", "a search for a fragment's poses with the learned potential PET-MAD (153 atoms): 241 s on 16 vCPUs (AMD EPYC).", "a search for a fragment's poses among spectators with the learned potential PET-MAD (213 atoms): 1,576 s on 16 vCPUs (Intel Xeon).", "r²SCAN+rVV10 single point on a slab in our DFT code, with a search for lower electronic states, 2 runs (210 to 213 atoms): 612 to 1,282 s each on 32 vCPUs (Intel Xeon).", "optB88-vdW single point on a slab in our DFT code, with a search for lower electronic states, 2 runs (210 to 213 atoms): 120 to 194 s each on 32 vCPUs (AMD EPYC, Intel Xeon).", "RPBE single point on a slab in our DFT code, with a search for lower electronic states, 2 runs (210 to 213 atoms): 152 to 217 s each on 32 vCPUs (AMD EPYC, Intel Xeon).", "rev-vdW-DF2 single point on a slab in our DFT code, with a search for lower electronic states (210 atoms): 254 s on 16 vCPUs (Intel Xeon).", "rev-vdW-DF2 force constants of an adsorbate by finite differences in our DFT code (213 atoms): 1,528 s on 16 vCPUs (Intel Xeon)."]}